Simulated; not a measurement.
{"formula": "Nb3AuSn", "space_group": "P2_1/m", "property": "Mössbauer parameters", "of": {"nucleus": "119Sn"}, "method": {"name": "r²SCAN", "program": "dft", "known_error": "In our tests its isomer shifts missed 27 measured ones by 0.12 mm/s on average, and its splittings were typically a quarter off, and too large for tin(II)."}, "notes": ["The parameters are for atoms at rest. Velocities are for the γ ray of 23.87 keV. The splitting has the sign of eQVzz, for the excited level's tabulated quadrupole moment Q of −132 mb (Stone, IAEA, INDC(NDS)-0833, 2021).", "The isomer shift is against CaSnO₃ or SnO₂, from the density at the nucleus by a straight line that is fitted to the measured shifts of 27 sites. How well it ranks similar crystals hasn't been tested.", "Spin–orbit coupling is left out, which can move the gradients at and beside Au and Sn. In our tests it moved some heavy elements' by next to nothing, and Bi's in Bi₂Se₃ by over half.", "Where the asymmetry is near 1, the signs and Vzz's axis say little."], "structure": {"cell": {"a": 6.999, "b": 3.64, "c": 7.272, "beta": 92.92}, "sites": [["Nb", "2e", 0.03, 0.25, 0.1526], ["Nb", "2e", 0.2542, 0.25, 0.745], ["Nb", "2e", 0.4591, 0.25, 0.3492], ["Au", "2e", 0.8533, 0.25, 0.5469], ["Sn", "2e", 0.667, 0.25, 0.9412]], "relaxed_in": "r²SCAN", "starting_structure": "a calculated one from the Alexandria database"}, "values": {"sites": {"Sn": {"isomer_shift_mm_per_s": 1.66, "quadrupole_splitting_mm_per_s": 1.22, "Vzz_1e21_V_per_m2": -12.8, "asymmetry": 0.97, "Vzz_axis": "at 42° to its shortest bond (to Nb)"}}}, "ground_state": {"method": "r²SCAN", "program": "dft", "energy_above_hull_meV_per_atom": 95, "magnetic_order": "none"}, "notes_on_the_results": {"notes": ["By Löwdin's projections, Sn's valence shell holds 1.27 s and 2.87 p electrons, of which the p orbital along the axis of Vzz holds 1.05 electrons, and the two across it 0.91 each on average. These counts move charge from anions to cations, so they compare only between sites with like neighbours, and to about 0.03 electron. In our tests an imbalance of under 0.2 electron followed the gradient poorly. In a few test crystals an s electron was worth about +3.6 mm/s of shift, and a p electron −0.4."]}, "run_times": {"this_property": ["r²SCAN single point with electric field gradients, 2 runs (10 atoms): 19 s (1,080 k-points) and 33 s (2,112 k-points) on 16 vCPUs (AMD EPYC).", "r²SCAN single point (10 atoms, 500 k-points): 15 s on 16 vCPUs (AMD EPYC).", "Together these used 18 vCPU-minutes."]}}